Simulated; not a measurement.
{"formula": "Rb3Ca2F7", "space_group": "I4/mmm", "property": "refractive index and optical absorption", "method": {"name": "r²SCAN by independent particles, moved to HSE06's gap, without excitons, local fields, phonons or spin–orbit coupling", "program": "dft", "known_error": "In our tests on 54 crystals with direct gaps over 1.2 eV, it missed the refractive index measured below the gap by 3% on average, while Abbe numbers were about a quarter too high, and absorption near the edge was often only half the measured."}, "notes": ["The onsets rest on HSE06's gap, which is too narrow in such halides, and leave out excitons, which lower a real edge and so take back part of that error. In our tests on five, that gap lay from 1.5 eV under the measured edge of absorption to 0.3 above it.", "The remaining notes are on the crystal's structure and ground state.", "The gap of a halide in r²SCAN is typically 25 to 35% too narrow, by our tests."], "structure": {"cell": {"a": 4.437, "c": 22.869}, "sites": [["Rb", "2a", 0, 0, 0], ["Rb", "4e", 0, 0, 0.186], ["Ca", "4e", 0, 0, 0.4021], ["F", "2b", 0, 0, 0.5], ["F", "4e", 0, 0, 0.3048], ["F", "8g", 0, 0.5, 0.0963]], "relaxed_in": "r²SCAN", "starting_structure": "a calculated one, made by putting other elements into a structure from the Materials Project or the Crystallography Open Database and relaxing it with the learned potential PET-OMat"}, "values": {"refractive_index_at_long_wavelengths": 1.43, "electronic_permittivity": 2.04, "refractive_index_at_589_nm": 1.43, "refractive_index_at_589_nm_by_polarisation": {"across c": 1.43, "along c": 1.44}, "birefringence_at_long_wavelengths": 0.002, "birefringence_at_589_nm": 0.002, "abbe_number": 99, "onset_of_direct_absorption_at_1_per_μm_eV": 8.31, "onset_above_band_gap_eV": 0.1, "onset_of_direct_absorption_at_10_per_μm_eV": 9.71, "direct_absorption_at_589_nm_per_μm": 0, "efficiency_of_an_ideal_solar_cell_0.5_μm_thick_by_direct_absorption_percent": 0.0}, "ground_state": {"method": "r²SCAN", "program": "dft", "energy_above_hull_meV_per_atom": 4, "magnetic_order": "none"}, "notes_on_the_results": {"notes": ["Every transition is moved up by 1.27 eV, which makes the least direct gap 8.29 eV, as in HSE06. The band gap in HSE06 is 8.21 eV, and without phonons nothing is absorbed between the two.", "The transition across r²SCAN's least direct gap, at Γ, is allowed: its Kane energy 2|p|²/m is 3.49 eV, as a mean over polarisations (3.6 across c and 3.4 along c). That is summed over the 3 transitions within about 0.03 eV of the lowest.", "The polarisations' onsets lie close together: their spread, from where one reaches 1 per μm to where all do, is 0.01 eV.", "Up to 15 eV, the mean ε₂, smoothed by 0.1 eV, has peaks of 3.2 at 12.0 eV and 1.5 at 14.2 eV."]}, "run_times": {"this_property": ["HSE06 single point with band energies (12 atoms, 25 k-points, bands at 5 k-points): 13 s on 16 vCPUs (AMD EPYC).", "r²SCAN single point with independent-particle optics (12 atoms, 100 k-points, 50-point k-mesh for the optics, 110 bands, k·p interpolation between the k-points): 42 s on 4 vCPUs (AMD EPYC).", "r²SCAN single point with independent-particle optics (12 atoms, 100 k-points, 1 k-point for the optics, 43 empty bands): 12 s on 4 vCPUs (AMD EPYC).", "Together these used 7.1 vCPU-minutes."]}}